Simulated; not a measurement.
{"formula": "K2Ti2S5", "space_group": "C2/c", "property": "spin–orbit splittings at the band edges", "method": {"name": "r²SCAN with spin–orbit coupling", "program": "dft", "known_error": "In our tests on 11 semiconductors with no atom heavier than tellurium, r²SCAN's split-off energies were typically 5% under the measured ones (in Carrier and Wei, arXiv:cond-mat/0403409), while its gaps are usually too narrow, and its spin splittings have had only one test against measurement (Sakano et al., arXiv:1205.3005)."}, "notes": ["The bands, and so the gap, were made self-consistent with spin–orbit coupling, with no atom moved.", "The crystal has an inversion, which with time reversal keeps every level twofold, so no band's spins are split.", "Coordinates of k are in the reciprocal axes of the conventional cell.", "The remaining notes are on the crystal's structure and ground state.", "The gap in r²SCAN is typically 20 to 30% too narrow, by our tests."], "structure": {"cell": {"a": 10.448, "b": 7.449, "c": 11.816, "beta": 108.03}, "sites": [["K", "8f", 0.2135, 0.161, 0.3122], ["Ti", "8f", 0.0959, 0.3478, 0.9414], ["S", "4e", 0, 0.787, 0.25], ["S", "8f", 0.0165, 0.3738, 0.1078], ["S", "8f", 0.1934, 0.0558, 0.0352]], "relaxed_in": "r²SCAN", "starting_structure": "a calculated one from the Open Quantum Materials Database"}, "values": {"r²SCAN_gap_without_the_coupling_eV": 1.49, "r²SCAN_gap_with_the_coupling_eV": 1.49, "valence_top_at": "near k = (0.11, 0, 0.18)", "conduction_bottom_at": "near k = (0.92, 0, −0.04)", "valence_spin_splitting_meV": 0, "valence_spin_splitting_coefficient_α_eV_Å": 0, "conduction_spin_splitting_meV": 0, "conduction_spin_splitting_coefficient_α_eV_Å": 0}, "ground_state": {"method": "r²SCAN", "program": "dft", "energy_above_hull_meV_per_atom": 26, "magnetic_order": "none"}, "notes_on_the_results": {"notes": ["Without the coupling, neither edge is a threefold level that lies clear of the other bands, so no split-off energy is given."]}, "run_times": {"this_property": ["r²SCAN+SOC single point with band energies (18 atoms, 24 k-points, with a search for the band edges over many further k-points): 38 s on 16 vCPUs (Intel Xeon)."]}}